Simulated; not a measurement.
{"formula": "C5H3AgO3", "space_group": "P2_1/c", "property": "effective masses", "method": {"name": "r²SCAN+rVV10 without spin–orbit coupling or phonons, as the bare bands' conductivity masses, averaged over each edge's carriers at 300 K", "program": "The DFT code and BoltzTraP2 26.3.1"}, "notes": ["A carrier's mass is the harmonic mean over directions.", "The distance to the next band is the least at one k-point, among the states within 0.1 eV of the edge.", "Values are capped at 50 mₑ. A heavier mass is only rough, and the interpolation's noise can make it far too light.", "Coordinates of k are in the reciprocal axes of the conventional cell.", "The remaining notes are on the crystal's structure and ground state.", "r²SCAN+rVV10 puts Cu's and Ag's filled d levels too high, so such a compound's gap is typically 0.6 to 1.1 eV too narrow, and can close."], "caution": "Some of these results are doubtful; see the notes after them.", "values": {"electron_mass_mₑ": 3.4, "electron_masses_by_direction_mₑ": {"at 3° from a": 1.8, "at 3° from the normal to the ab plane": 4.4, "along b": 10}, "electron_mass_within_layers_mₑ": 2.5, "electron_density_of_states_mass_mₑ": 4.8, "effective_density_of_conduction_states_at_300_K_per_cm3": 2.6e+20, "conduction_bottom_at": "near k = (0.03, 0, −0.45)", "distance_to_the_next_conduction_band_eV": 0.0, "hole_mass_mₑ": 2.7, "hole_masses_by_direction_mₑ": {"at 2° from the normal to the bc plane": 1.1, "at 2° from c": 4.6, "along b": "over 50"}, "hole_mass_within_layers_mₑ": 1.8, "hole_density_of_states_mass_mₑ": 4.9, "effective_density_of_valence_states_at_300_K_per_cm3": 2.7e+20, "valence_top_at": "zone-boundary point k = (0.5, 0, 0)", "distance_to_the_next_valence_band_eV": 0.0}, "structure": {"cell": {"a": 5.621, "b": 16.903, "c": 6.39, "beta": 125.81}, "sites": [["Ag", "4e", 0.1967, 0.0023, 0.3606], ["H", "4e", -0.0132, 0.7176, 0.881], ["H", "4e", 0.1372, 0.1295, 0.0479], ["H", "4e", 0.4601, 0.2113, 0.503], ["C", "4e", 0.1877, 0.6918, 0.0413], ["C", "4e", 0.3671, 0.1447, 0.1577], ["C", "4e", 0.4436, 0.6251, 0.4028], ["C", "4e", 0.4734, 0.5782, 0.6094], ["C", "4e", 0.4659, 0.6877, 0.1067], ["O", "4e", 0.1701, 0.6543, 0.2186], ["O", "4e", 0.2395, 0.5631, 0.5877], ["O", "4e", 0.271, 0.0562, 0.7085]], "relaxed_in": "r²SCAN+rVV10", "starting_structure": "a measured one from the Crystallography Open Database"}, "ground_state": {"method": "r²SCAN+rVV10", "program": "dft", "energy_above_hull_meV_per_atom": 294, "magnetic_order": "none"}, "notes_on_the_results": {"notes": ["Holes, whose edge lies at the zone-boundary point k = (0.5, 0, 0): 1.11 mₑ at 2° from the normal to the bc plane, 4.57 at 2° from c and 5500 along b, with a harmonic mean of 2.68. Within the layers the mass runs from 1.11 mₑ at 2° from the normal to the bc plane to 4.57 at 2° from c, with a harmonic mean of 1.79. Their density-of-states mass, with all bands and valleys, is 4.87 mₑ. Two bands meet at the edge, to within 5 meV.", "The remaining notes are on the crystal's structure and ground state.", "Its volume ends 6% smaller than in the measured structure from which it began. The calculation leaves out thermal and zero-point expansion."], "on_the_method": {"known_error": "We have no test on bands as narrow as its electrons', whose masses depend strongly on the functional, and whose real carriers often hop as small polarons, while in our tests the holes' masses of nine semiconductors were 13% off HSE06's."}}, "run_times": {"this_property": ["r²SCAN+rVV10 single point with band energies, 6 runs (48 atoms, 24 k-points): from 11 s (bands at 1 k-point) to 51 s (bands at 320 k-points) on 16 vCPUs (AMD EPYC), summing to 3.5 min.", "BoltzTraP2, band interpolation and Boltzmann transport (48 atoms, 6 bands, 487 irreducible k-points): 6 s on 4 vCPUs (AMD EPYC).", "Together these used 57 vCPU-minutes."]}}